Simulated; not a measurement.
{"formula": "BaLaAgTe3", "space_group": "Cmcm", "property": "dielectric response", "method": {"name": "r²SCAN perturbation theory for the field, and r²SCAN+rVV10 finite displacements for the vibrations, at 0 K", "program": "dft", "known_error": "In our tests against measurements, in r²SCAN, electronic permittivities over 5, in transition metals' compounds, were typically 16% too high (12 crystals), and static ones under 20 in those compounds were 13% off (10, mostly measured at room temperature)."}, "notes": ["In our tests on crystals that have gaps under 1.5 eV and no Pb or Bi, the electronic permittivity was up to 40% off.", "The indices and the reflectance, at normal incidence, hold well below the gap and above the vibrations, and the polarisability is by Clausius and Mossotti's relation. A single permittivity is a mean over directions, and the single index and the reflectance follow from the mean electronic permittivity. The principal indices are listed lowest first, and the birefringence is their spread.", "Tensors have x along a and y in the plane of a and b, and a Born tensor is that of the atom at its site's listed position, with a row for each direction of the field. An element's sites are numbered in the structure's order.", "The listed frequencies are harmonic, at Γ and transverse, with each degenerate set given once. Stability away from Γ wasn't calculated.", "The values leave out spin–orbit coupling.", "The remaining notes are on the crystal's structure and ground state.", "r²SCAN+rVV10 puts Cu's and Ag's filled d levels too high, so such a compound's gap is typically 0.6 to 1.1 eV too narrow, and can close.", "With spin–orbit coupling a gap in r²SCAN+rVV10 is usually too narrow, so it needn't be nearer the real one than the gap without."], "structure": {"cell": {"a": 4.611, "b": 15.068, "c": 11.797}, "sites": [["Ag", "4c", 0, 0.4708, 0.25], ["Ba", "4c", 0, 0.7529, 0.25], ["La", "4a", 0, 0, 0], ["Te", "4c", 0, 0.0815, 0.25], ["Te", "8f", 0, 0.357, 0.0612]], "relaxed_in": "r²SCAN+rVV10", "starting_structure": "a calculated one from the Alexandria database"}, "values": {"static_permittivity": 14.9, "electronic_permittivity": 7.56, "ionic_permittivity": 7.32, "refractive_index": 2.75, "principal_refractive_indices": [2.67, 2.779, 2.8], "birefringence": 0.131, "reflectance_below_the_gap": 0.218, "electronic_polarisability_Å3_per_formula_unit": 33.6, "static_permittivity_tensor": [[15.1, 0, 0], [0, 13.0, 0], [0, 0, 16.6]], "electronic_permittivity_tensor": [[7.84, 0, 0], [0, 7.13, 0], [0, 0, 7.72]], "born_charges_e": [{"site": "Ag", "mean": 0.64, "tensor": [[0.7, 0, 0], [0, 0.6, 0], [0, 0, 0.62]]}, {"site": "Ba", "mean": 2.96, "tensor": [[2.78, 0, 0], [0, 3.41, 0], [0, 0, 2.7]]}, {"site": "La", "mean": 3.83, "tensor": [[4.46, 0, 0], [0, 2.62, -0.25], [0, -0.24, 4.41]]}, {"site": "Te1", "mean": -2.48, "tensor": [[-2.12, 0, 0], [0, -2.11, 0], [0, 0, -3.21]]}, {"site": "Te2", "mean": -2.47, "tensor": [[-2.91, 0, 0], [0, -2.26, 0.29], [0, 0.46, -2.26]]}], "infrared_active_frequencies_cm-1": [30, 51, 60, 62, 77, 78, 84, 103, 109, 112, 116, 119, 135, 137, 141, 144], "permittivity_that_each_adds": [0.51, 0.0, 0.11, 0.23, 0.73, 0.02, 0.94, 0.16, 1.97, 0.99, 0.2, 0.43, 0.17, 0.43, 0.41, 0.02], "other_optical_frequencies_cm-1": [41, 45, 47, 47, 63, 69, 74, 92, 99, 104, 105, 110, 118, 118, 126, 127, 129], "highest_polar_longitudinal_frequency_cm-1": 163}, "ground_state": {"method": "r²SCAN+rVV10", "program": "dft", "energy_above_hull_meV_per_atom": 0, "magnetic_order": "none"}, "notes_on_the_results": {"notes": ["Of the 7.32 that the ions add to the mean permittivity, 1.97 comes from the vibration at 109 cm⁻¹ (kinetic energy 47% Te and 46% La), 0.99 from that at 112 cm⁻¹ (42% Te, 31% Ag and 27% La) and 0.94 from that at 84 cm⁻¹ (57% Ba and 36% Te). The lowest vibration that adds 0.1 or more is at 30 cm⁻¹ (44% Te, 27% La and 27% Ba), and adds 0.51. The polar vibrations' mean frequency, weighted by what each adds and taken over inverse squares, is 76 cm⁻¹.", "The lowest optical vibration's kinetic energy is 44% Te, 27% La and 27% Ba, and the highest one's 56% La, 32% Te and 12% Ag.", "The structure's symmetry forbids piezoelectricity."]}, "run_times": {"this_property": ["r²SCAN+rVV10 finite-difference Γ-point phonons with their ground state (12 atoms, 48 k-points): 6.8 min on 16 vCPUs (AMD EPYC).", "r²SCAN DFPT permittivity and Born charges with their ground state (12 atoms, 48 k-points, 320-point k-mesh for the field's response in a reduced basis): 8.6 min on 16 vCPUs (Intel Xeon).", "Together these used 4.1 vCPU-hours."]}}